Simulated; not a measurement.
{"formula": "SrV2O6", "space_group": "Pnma", "property": "pair of antisites", "of": {"defect": "Sr and V on each other's sites", "charge": 0}, "method": {"name": "r²SCAN supercell, relaxed in a fixed cell", "program": "dft", "known_error": "It wasn't checked against measurement; in seven tests a larger cell changed it by up to 0.34 eV, and may change it by more where the two atoms aren't neighbours or leave their sites."}, "notes": ["Only the neutral defect was calculated, though in a crystal with a gap a charged one may cost less.", "An element's sites are numbered in the order in which the structure lists them.", "The remaining notes are on the crystal's structure and ground state.", "In our tests on thirteen oxides of pentavalent V, the gap in r²SCAN was from 13% narrower than the measured one to 30% wider, and more often wider."], "values": {"energy_to_exchange_two_nearby_atoms_eV": null}, "structure": {"cell": {"a": 9.688, "b": 3.645, "c": 12.72}, "sites": [["Sr", "4c", 0.1338, 0.25, 0.1175], ["V", "4c", 0.0025, 0.25, 0.6327], ["V", "4c", 0.2427, 0.25, 0.4065], ["O", "4c", 0.0336, 0.25, 0.4036], ["O", "4c", 0.171, 0.25, 0.6082], ["O", "4c", 0.2818, 0.25, 0.284], ["O", "4c", 0.308, 0.25, 0.9306], ["O", "4c", 0.3927, 0.25, 0.4749], ["O", "4c", 0.4744, 0.25, 0.7399]], "relaxed_in": "r²SCAN", "starting_structure": "a measured one from the Crystallography Open Database"}, "ground_state": {"method": "r²SCAN", "program": "dft", "energy_above_hull_meV_per_atom": 0, "magnetic_order": "none"}, "notes_on_the_results": {"notes": ["Its energy isn't settled. With both atoms back on their own sites, the supercell doesn't return to the crystal's state, but stays 1.26 eV above it. In a supercell of 108 atoms that repeats every 10.4 Å, the calculation gave 4.31 eV for the exchange of Sr–V2 (3.80 Å). Relaxed again without the swap, the supercell stays 1.26 eV above the undistorted crystal, so the swap is set against the undistorted one, with only 0.05 eV taken off for that. A lone swap's energy in this crystal may be very different, so nothing here counts as a value. A learned potential (PET-OMat) gave DFT its first guess."]}, "run_times": {"this_property": ["The learned potential PET-OMat, relaxations of a supercell with an antisite pair (108 atoms, 5 defect positions): 5.9 min on 16 vCPUs (AMD EPYC).", "r²SCAN relaxation in a fixed cell, 7 runs (108 atoms, 6 k-points): from 78 s (8 steps) to 2.4 min (12 steps) on 16 vCPUs (AMD EPYC), summing to 13 min.", "r²SCAN single point, 15 runs: from 19 s (36 atoms, 54 k-points) to 2.0 min (108 atoms, 6 k-points, spin-polarised) on 16 vCPUs (AMD EPYC), summing to 20 min.", "r²SCAN single point (36 atoms, 18 k-points): 12 s on 4 vCPUs (AMD EPYC).", "Together these used 11 vCPU-hours.", "Its runs, timed or not, include those on the perfect crystal."]}}